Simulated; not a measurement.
{"conductor": "Al3Lu (L12)", "fault": "complex stacking fault on (1 1 1), with the vector 1/6[1 1 -2]", "series": ["Planar faults in Al3Lu (L12)"], "method_of_the_energies": "Plane-wave PAW DFT in our DFT code, at 0 K, without vibrations or spin–orbit coupling. The periodic cell has 72 atoms, and two faults about 22 Å apart, which an inversion makes alike. r²SCAN relaxed its atoms (to 0.015 eV/Å, on a coarser mesh, and without the program's test for saddles) and its third vector. The energies are single points on a mesh of 404 k-points in the whole zone, in 2 layers along the normal, with a Gaussian smearing of 0.15 eV extrapolated to none, and with the search for lower electronic states on. Those in PBEsol and RPBE are on r²SCAN's structures, scaled evenly to each method's own bulk volume. The plane waves fade out smoothly around 450 eV in r²SCAN, 450 eV in PBEsol and 450 eV in RPBE. The fault's energy is the excess over the perfect crystal, on the same k-points in the plane, so that much of their error cancels.", "method_of_the_resistance": "Landauer transmission at zero bias between two semi-infinite perfect crystals, from plane-wave PAW DFT in our DFT code, in r²SCAN, PBEsol and LAK (the meta-GGA of Lebeda, Aschebrock and Kümmel), all on one structure. The junction's potential comes from a slab of 88 atoms, with about 15 Å or more of each crystal, k-points that span 38 Å or more, a Gaussian smearing of 0.1 eV and no search for lower electronic states. The program then solved that slab again with Fermi–Dirac occupations at 300 K, on k-points that it chose for an error of 2% in the resistance (400 inequivalent ones in r²SCAN, where the table of runs counts the first run's). Each crystal's potential comes from a bulk run of its own. The plane waves fade out smoothly around 300 eV in r²SCAN, 300 eV in PBEsol and 570 eV in LAK. The conductance per area, G, is averaged over the electrons' energies at 300 K, with the atoms at rest, and is summed over 930 inequivalent k-points in r²SCAN, which the program refined. With G₁ and G₂ the perfect crystals' ballistic conductances, the specific resistance is 1/G − (1/G₁ + 1/G₂)/2, a formula that takes the arriving electrons' directions to be randomised. 1 fΩ m² is 10⁻¹⁵ Ω m². The junction is one fault of the periodic cell, cut midway to the next on each side, and not relaxed again.", "structure_found_by": "The crystal above a plane was moved by the vector. r²SCAN relaxed that from a shaken start, in its smallest repeat. So it's the sharp fault, with no search for a wider or rebuilt one.", "tests": "For four faults in Cu, Ru and NiAl, a cell about 1.5 times as long, on finer meshes, changed the energy by under 1% and the resistance by under 3%. On 15 ordered grain boundaries in 11 conductors, 25 Å of each crystal in the slab changed the resistance by at most 0.5%. As a second code, SIESTA with TBtrans repeated 21 of our smaller general boundaries and faults in PBEsol, on the same structures and by the same formula. Of those, 9 had guests, and all were drawn at random. Our DFT code's whole resistance differed from SIESTA's by a median 0.9%, and by at most 19%.", "lab_check": "We found no usable measurement of the resistance of a boundary or fault in such a compound. On elemental metals' clean boundaries this method missed its lab check, as in earlier studies, since real polycrystals resisted up to several times as much. These energies haven't been compared with measurements.", "geometry": {"r²SCAN_lattice_constants_A": [4.16, 4.16, 4.16], "further_slide_as_it_relaxed_A": 0.1}, "energy_J_m2": {"r²SCAN": 0.622, "PBEsol": 0.56, "RPBE": 0.463}, "resistance": {"r²SCAN": {"specific_resistance_fOhm_m2": 1.06, "conductance_per_fOhm_m2": 0.3445, "perfect_crystal's_ballistic_conductance_per_fOhm_m2": 0.543, "percent_of_channels_reflected": 36.6, "program's_estimate_of_the_k_sum's_error_in_the_conductance_percent": 1.1}, "PBEsol": {"specific_resistance_fOhm_m2": 1.08, "conductance_per_fOhm_m2": 0.3555, "perfect_crystal's_ballistic_conductance_per_fOhm_m2": 0.577, "percent_of_channels_reflected": 38.4, "program's_estimate_of_the_k_sum's_error_in_the_conductance_percent": 1.1}, "LAK": {"specific_resistance_fOhm_m2": 1.03, "conductance_per_fOhm_m2": 0.3465, "perfect_crystal's_ballistic_conductance_per_fOhm_m2": 0.54, "percent_of_channels_reflected": 35.8, "program's_estimate_of_the_k_sum's_error_in_the_conductance_percent": 1.1}}, "its_range_across_methods_as_percent_of_their_mean": 4.6, "resistivity_that_one_such_fault_across_a_line_every_10_nm_would_add_uOhm_cm": {"r²SCAN": 10.6, "PBEsol": 10.8, "LAK": 10.3}, "copper_by_the_same_methods": {"of": "the mean of six asymmetric high-angle grain boundaries", "specific_resistance_fOhm_m2": {"r²SCAN": 0.185, "PBEsol": 0.184, "LAK": 0.19}, "this_one's_over_that": {"r²SCAN": 5.7, "PBEsol": 5.9, "LAK": 5.4}}, "the_fault": {"about": "In r²SCAN, against the perfect crystal with as many atoms. An atom is disturbed if its dozen or so nearest neighbours lie, as a root mean square, over 0.29 Å from their places on either side, where one of the wrong element counts as missing.", "repeat's_area_A2": 30.0, "excess_volume_A3_per_A2": 0.23, "disturbed_atoms_per_nm2": 26.7, "thickness_of_their_layer_A": 2.8, "change_in_pairs_within_3.55_A_per_nm2": {"Al–Al": 3.3, "Al–Lu": -6.7, "Lu–Lu": 3.3}, "shortest_distances_A": {"Al–Al": {"here": 2.84, "in_the_bulk": 2.94}, "Al–Lu": {"here": 2.89, "in_the_bulk": 2.94}, "Lu–Lu": {"here": 3.23, "in_the_bulk": 4.16}}, "roomiest_hole's_distance_to_its_atoms_A": {"here": 2.08, "in_the_bulk": 2.08}}, "structure": {"repeat_in_the_plane_A": [[5.883, 0.0, 0.0], [2.9415, 5.0948, 0.0]], "lower_crystal": {"fills_the_heights_below_A": -1.201, "vectors_A": [[-2.9415, -5.0948, 0.0], [2.9415, -5.0948, 0.0], [0.0, -3.3965, 2.4017]], "atoms_A": [["Lu", 0.0, 3.397, -2.402], ["Al", 1.471, 2.547, 0.0], ["Al", -1.471, 2.547, 0.0], ["Al", 0.0, 5.095, 0.0]]}, "atoms_between_A": [["Al", 1.471, 2.547, 0.0], ["Al", 4.412, 2.547, 0.0], ["Al", 2.942, 0.0, 0.0], ["Lu", 0.0, 0.0, 0.0], ["Lu", 2.94, 1.698, 2.394], ["Al", 7.358, 4.249, 2.408], ["Al", 4.408, 4.248, 2.411], ["Al", 5.882, 1.695, 2.411], ["Lu", 5.886, 3.399, 4.806], ["Al", 1.469, 0.849, 4.811], ["Al", 4.41, 0.852, 4.819], ["Al", 2.942, 3.395, 4.819], ["Al", 5.885, 5.082, 7.201], ["Al", 7.343, 2.557, 7.201], ["Al", 4.422, 2.553, 7.201], ["Lu", 0.008, 0.005, 7.27], ["Lu", 2.916, 1.684, 9.536], ["Al", 7.294, 4.211, 9.682], ["Al", 4.402, 4.213, 9.768], ["Al", 5.85, 1.706, 9.768], ["Al", 5.804, 5.075, 12.083], ["Al", 7.298, 2.488, 12.083], ["Al", 8.795, 5.077, 12.169], ["Lu", 4.349, 2.51, 12.315], ["Lu", 7.257, 4.188, 14.58], ["Al", 5.805, 1.637, 14.649], ["Al", 2.843, 1.64, 14.649], ["Al", 4.321, 4.206, 14.65], ["Al", 2.855, 3.341, 17.032], ["Al", 4.323, 0.799, 17.032], ["Al", 5.796, 3.345, 17.04], ["Lu", 1.379, 0.794, 17.045], ["Al", 5.798, 5.04, 19.44], ["Al", 7.266, 2.498, 19.44], ["Al", 8.731, 5.039, 19.443], ["Lu", 4.324, 2.495, 19.457], ["Al", 5.794, 1.646, 21.851], ["Al", 2.853, 1.646, 21.851], ["Al", 4.324, 4.193, 21.851], ["Lu", 7.265, 4.193, 21.851]], "upper_crystal": {"fills_the_heights_above_A": 23.052, "vectors_A": [[-2.9415, -5.0948, 0.0], [2.9415, -5.0948, 0.0], [0.0, -3.3965, 2.4017]], "atoms_A": [["Lu", -1.559, 2.495, 19.449], ["Al", -0.089, 1.646, 21.851], ["Al", -3.03, 1.646, 21.851], ["Al", -1.559, 4.193, 21.851]]}}, "run_times": ["r²SCAN relaxation of the bulk, in our DFT code (4 atoms): 10 s on one H100.", "r²SCAN relaxation of the faulted cell, in our DFT code (72 atoms): 95 s on 16 vCPUs (AMD EPYC).", "r²SCAN single points of the grains' perfect crystals, in our DFT code, 2 runs (4 atoms): 9 to 160 s each on 16 vCPUs (AMD EPYC 9R45, Intel Xeon 6975P-C).", "r²SCAN single point of the bicrystal, in our DFT code (72 atoms): 39 s on one H100.", "PBEsol relaxation of the bulk, in our DFT code (4 atoms): 11 s on 16 vCPUs (Intel Xeon).", "PBEsol single point of the bicrystal, in our DFT code (72 atoms): 31 s on one H100.", "PBEsol single points of the grains' perfect crystals, in our DFT code (4 atoms): 99 s on 16 vCPUs (Intel Xeon 6975P-C).", "RPBE relaxation of the bulk, in our DFT code (4 atoms): 8 s on 16 vCPUs (AMD EPYC).", "RPBE single point of the bicrystal, in our DFT code (72 atoms): 36 s on one H100.", "RPBE single points of the grains' perfect crystals, in our DFT code (4 atoms): 185 s on 16 vCPUs (Intel Xeon Platinum 8259CL).", "r²SCAN transmission in our DFT code (88 atoms): 122 s on one H100.", "PBEsol transmission in our DFT code (88 atoms): 103 s on one H100.", "LAK transmission in our DFT code (88 atoms): 262 s on one H100."]}